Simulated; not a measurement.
{"formula": "ScNiAs", "space_group": "F-43m", "property": "relaxed structure and formation energy", "method": {"name": "r²SCAN", "program": "dft", "known_error": "On compounds other than oxides and halides in our tests, it missed measured formation enthalpies by 0.06 eV per atom and volumes by 1.6% on average. Its competing phases and elements may have used any of our builds. Put on one zero, their energies agreed within 0.13 meV per atom in nine of ten, but about one magnetic run in fifty ended in another state."}, "notes": ["A learned potential took the relaxation's first steps, and DFT finished it. No distortion of lower symmetry was looked for, except any that an order of spins or orbitals brings, so the crystal may be unstable against one.", "The hull is built from a list of measured and predicted phases of these elements, in the same method. Most of those were relaxed by a learned potential and then loosely by DFT, which in a few left the potential's cell as it was.", "In our tests the cohesive energies of 22 transition metals missed by 0.4 eV per atom on average, and a compound carries its elements' errors in proportion.", "The formation energy is relative to hcp Sc (ferromagnetic in r²SCAN, unlike the real metal; the moments lower that metal by about 40 meV per Sc atom), ferromagnetic fcc Ni and black As (not its usual form)."], "caution": "Some of these results are doubtful; see the notes after them.", "structure": {"cell": {"a": 5.793}, "sites": [["Sc", "4a", 0, 0, 0], ["Ni", "4c", 0.25, 0.25, 0.25], ["As", "4b", 0.5, 0.5, 0.5]], "relaxed_in": "r²SCAN", "before_relaxation": {"source": "a calculated one from the Open Quantum Materials Database", "space_group": "F-43m", "cell": {"a": 5.815}, "sites": [["Sc", "4a", 0, 0, 0], ["Ni", "4c", 0.25, 0.25, 0.25], ["As", "4b", 0.5, 0.5, 0.5]]}}, "values": {"formation_energy_eV_per_atom": -1.083, "energy_above_hull_meV_per_atom": 7, "cohesive_energy_eV_per_atom": 4.93, "band_gap_eV": 0.58, "gap_is_direct": false, "least_direct_gap_eV": 1.35, "density_g_per_cm3": 6.1, "volume_Å3_per_atom": 16.2, "magnetic_order": "none", "dimensions_of_bonding": 3, "is_polar": false, "nearest_neighbours_Å": {"Ni–As": 2.51, "Sc–Ni": 2.51}, "neighbours": {"Sc": "4 Ni at 2.51 Å and 6 As at 2.90 Å", "Ni": "4 Sc at 2.51 Å and 4 As at 2.51 Å [NiAs₄ tetrahedron]", "As": "4 Ni at 2.51 Å and 6 Sc at 2.90 Å"}, "lowest_mixture_of_other_formulas": [{"formula": "ScAs", "space_group": "Fm-3m", "share_of_atoms": 0.667, "formation_energy_eV_per_atom": -1.593, "structure_is_from": "the Materials Project"}, {"formula": "Ni", "share_of_atoms": 0.333}], "energy_above_that_mixture_meV_per_atom": -21}, "notes_on_the_results": {"notes": ["With a gap as narrow as this crystal's, r²SCAN can put the wrong valley lowest, as it does in Ge.", "Through its 6 As, Sc shares faces with 4 Ni, edges with 12 Sc, and corners with 6 Sc (Sc–As–Sc 180°) and 12 Ni. Through its 4 As, Ni shares faces with 4 Sc, and corners with 12 Sc and 12 Ni (Ni–As–Ni 109°).", "The crystal lies 7 meV per atom above another structure of this formula, one built by analogy with a form of ScNiP, in space group Pnma. That structure has a formation energy of −1.090 eV per atom and 15.1 Å³ per atom, and is listed with 12 atoms in its primitive cell. On its own mesh of k-points, that structure's gap is 0.1 eV in r²SCAN (a full calculation, which looks between those k-points, may find it up to 1 eV narrower, or closed).", "The relaxed crystal is itself among the listed phases, one built by analogy with a form of ScNiSb.", "No moments survive from a start with parallel spins.", "The band gap is indirect, from Γ to X. The least direct gap lies at a point near k = (0.15, 0.05, 0). Here k is in the reciprocal axes of the conventional cell.", "At its size, the gap in r²SCAN is typically 20 to 40% too narrow, by our tests, and can be under half the real one."]}, "run_times": {"relaxation_and_ground_state": ["The learned potential PET-OMat, first guess at the structure, which DFT may not use (3 atoms): 9 s on 4 vCPUs (AMD EPYC).", "r²SCAN single point, 3 runs (3 atoms): from 5 s (9×9×9 k-mesh) to 7 s (1,024 k-points) on 4 vCPUs (Intel Xeon), summing to 19 s.", "r²SCAN relaxation (3 atoms, 7×7×7 k-mesh, 5 steps): 7 s on 4 vCPUs (Intel Xeon).", "r²SCAN single point with band energies, 3 runs (3 atoms, 432 k-points): from 5 s (bands at 15 k-points) to 8 s (bands at 97 k-points) on 4 vCPUs (Intel Xeon), summing to 19 s.", "Together these used 3.6 vCPU-minutes."]}}